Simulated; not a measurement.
{"formula": "CaRu2GeC", "space_group": "Cmcm", "property": "Mössbauer parameters", "of": {"nucleus": "99Ru"}, "method": {"name": "r²SCAN", "program": "dft", "known_error": "In our tests its isomer shifts missed 11 measured ones by 0.06 mm/s on average, of a range of 1.9."}, "notes": ["The parameters are for atoms at rest. Velocities are for the γ ray of 89.4 keV. The coupling is eQVzz, for the excited level's tabulated quadrupole moment Q of +231 mb (Stone, IAEA, INDC(NDS)-0833, 2021).", "The isomer shift is against Ru metal, from the density at the nucleus by a straight line that is fitted to the measured shifts of 11 sites. Four of those are complex ions, which we calculated in salts of our own choice. We haven't compared this nucleus's calculated couplings with measured ones."], "structure": {"cell": {"a": 3.931, "b": 10.971, "c": 7.295}, "sites": [["Ca", "4c", 0, 0.4556, 0.25], ["Ru", "8f", 0, 0.1629, 0.0556], ["Ge", "4c", 0, 0.731, 0.25], ["C", "4a", 0, 0, 0]], "relaxed_in": "r²SCAN", "starting_structure": "a calculated one, made by putting other elements into a structure from the Materials Project or the Crystallography Open Database and relaxing it with the learned potential PET-OMat"}, "values": {"sites": {"Ru": {"isomer_shift_mm_per_s": -0.21, "quadrupole_coupling_mm_per_s": -0.66, "Vzz_1e21_V_per_m2": -8.46, "asymmetry": 0.8, "Vzz_axis": "at 79° to its shortest bond (to C)"}}}, "ground_state": {"method": "r²SCAN", "program": "dft", "energy_above_hull_meV_per_atom": 49, "magnetic_order": "none"}, "notes_on_the_results": {"notes": ["By Löwdin's projections, Ru's d orbitals hold 7.31 electrons, and dxy + dx²−y² − (dxz + dyz)/2 − dz² is −0.18, with z along the axis of Vzz. These counts move charge from anions to cations, so they compare only between sites with like neighbours, and to about 0.03 electron. A positive imbalance makes Vzz more positive, but uneven p orbitals, which aren't counted, often outweigh it."]}, "run_times": {"this_property": ["r²SCAN single point with electric field gradients, 2 runs (10 atoms): 14 s (1,344 k-points) and 26 s (2,400 k-points) on 16 vCPUs (AMD EPYC).", "r²SCAN single point (10 atoms, 540 k-points): 28 s on 4 vCPUs (AMD EPYC).", "Together these used 13 vCPU-minutes."]}}